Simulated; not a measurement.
{"formula": "Li8Nb2O9", "space_group": "P-1", "property": "point defect", "of": {"defect": "Mg on Li's site", "site": ["Li", "2i", 0.2856, 0.6274, 0.0498]}, "method": {"name": "r²SCAN supercell at one k-point, searched from several starting structures in PBEsol, corrected for its size, and set against HSE06's band edges", "program": "VASP 6.6.1, with our DFT code for the band edges and the permittivity, and pydefect 0.10.1 for the correction"}, "notes": ["Only the nearest neighbours are listed, so longer bonds may be left out. In such a compound of Nb, HSE06's gap may be too wide as well as too narrow, and the levels' depths err with it. The edges' error also passes into the formation energies of charged states, and of those with a shallow or localised carrier.", "The remaining notes are on the crystal's structure and ground state.", "In a wide-gap oxide of Ti, V, Nb, Ta, Mo or W, the gap in r²SCAN is typically 0 to 15% below the measured edge of absorption, by our tests."], "caution": "Some of these results are doubtful; see the notes after them.", "structure": {"cell": {"a": 5.845, "b": 8.763, "c": 15.144, "alpha": 87.15, "beta": 79.16, "gamma": 70.65}, "sites": [["Li", "2i", 0.0216, 0.1257, 0.0429], ["Li", "2i", 0.0672, 0.6216, 0.462], ["Li", "2i", 0.0913, 0.8776, 0.7368], ["Li", "2i", 0.0957, 0.4083, 0.1429], ["Li", "2i", 0.1705, 0.6239, 0.2383], ["Li", "2i", 0.1751, 0.8702, 0.5372], ["Li", "2i", 0.2056, 0.3732, 0.9605], ["Li", "2i", 0.2445, 0.909, 0.3459], ["Li", "2i", 0.2856, 0.6274, 0.0498], ["Li", "2i", 0.2897, 0.3758, 0.7625], ["Li", "2i", 0.3297, 0.1289, 0.4456], ["Li", "2i", 0.3684, 0.8394, 0.1599], ["Li", "2i", 0.416, 0.3789, 0.5235], ["Li", "2i", 0.4395, 0.8771, 0.9781], ["Li", "2i", 0.4496, 0.1246, 0.261], ["Li", "2i", 0.4741, 0.6589, 0.6483], ["Nb", "2i", 0.0065, 0.3735, 0.3498], ["Nb", "2i", 0.1413, 0.1245, 0.8565], ["Nb", "2i", 0.2426, 0.1274, 0.6385], ["Nb", "2i", 0.3924, 0.6237, 0.8553], ["O", "2i", 0.0229, 0.3555, 0.8567], ["O", "2i", 0.0367, 0.1369, 0.5546], ["O", "2i", 0.0422, 0.8739, 0.2523], ["O", "2i", 0.1005, 0.6342, 0.9404], ["O", "2i", 0.1034, 0.3764, 0.6574], ["O", "2i", 0.1302, 0.1431, 0.3436], ["O", "2i", 0.1462, 0.8877, 0.0629], ["O", "2i", 0.193, 0.6235, 0.7494], ["O", "2i", 0.2053, 0.3842, 0.4365], ["O", "2i", 0.2638, 0.8731, 0.8429], ["O", "2i", 0.2775, 0.6142, 0.5593], ["O", "2i", 0.3094, 0.3725, 0.2471], ["O", "2i", 0.3401, 0.113, 0.9437], ["O", "2i", 0.359, 0.8961, 0.643], ["O", "2i", 0.4217, 0.364, 0.0563], ["O", "2i", 0.4238, 0.1251, 0.7506], ["O", "2i", 0.4747, 0.8575, 0.441], ["O", "2i", 0.4882, 0.6059, 0.1558]], "relaxed_in": "r²SCAN", "starting_structure": "a calculated one from the Materials Project"}, "values": {"host_band_gap_eV": 4.94, "stable_charges": [1, 0], "further_charges_may_be_stable": true, "transition_levels": [{"charges": "+1/0", "above_valence_band_eV": 4.12, "below_conduction_band_eV": 0.82, "kind": "electron localised at the defect"}], "formation_energy_with_fermi_level_at_valence_band_top_eV": {"+1": -3.68, "0": 0.44}, "formation_energy_with_fermi_level_in_mid_gap_eV": -1.21, "growth_for_these_energies": {"favours_the_defect": "most", "chemical_potentials_from_elements_at_0_K_eV": {"Mg": -1.17, "Li": -0.59}, "in_equilibrium_with": ["solid Li₂O from the Materials Project", "solid MgO from the Materials Project", "solid LiNbO₂ from the Materials Project"]}, "unpaired_electrons": {"+1": 0, "0": 1}, "capture_of_a_carrier": {"charge_before": 0, "captures": "hole", "zero_phonon_line_eV": 4.12, "relaxation_energy_eV": 0.89, "mean_phonon_energy_meV": 90, "huang_rhys_factor": 9.9, "classical_barrier_to_nonradiative_capture_eV": 2.94, "emission_peak_if_radiative_eV": 3.23, "emission_width_at_300_K_eV": 0.69}}, "ground_state": {"method": "r²SCAN", "program": "our DFT code", "energy_above_hull_meV_per_atom": 0, "magnetic_order": "none"}, "notes_on_the_results": {"notes": ["Charges from +1 to −1 were calculated, in a supercell of 152 atoms whose images lie 8.8 Å apart. There, at one mean-value k-point, away from Γ, VASP relaxed twelve defect structures with PBEsol, and then, with r²SCAN, the best at each charge that the defect held. A relaxation stops, often at its first step in the second functional, once it is predicted to gain under 4 meV more in the first or 8 meV in the second, and that gain is counted. One that runs out of steps may have up to 50 meV left. The size correction (after Kumagai and Oba) uses a static permittivity of 18 to 21 by axis. Of three sites it is on the one that is lowest at a charge of +1, by 0.14 and 0.43 eV in PBEsol. Its other charges were started only there, and on another site its levels may differ. Of the 16 sites that Li has, only three were calculated.", "Aligned by the mean electrostatic potential, HSE06's valence-band top lies 0.77 eV below r²SCAN's, and its conduction-band bottom 0.33 eV above r²SCAN's, whose gap is 3.84 eV with the supercell's settings. Unless it is said below, a deep level stays put while those edges move, so its depth changes by that edge's shift.", "At the level (+1/0) the electron is localised on a single Nb (one with 6 O neighbours). Its energy is taken from the orbital that it fills, in the distorted cell with that orbital empty, since r²SCAN would spread it out, and moves with the conduction-band bottom from r²SCAN to HSE06. It isn't known whether the defect can turn negative, since no starting structure put a second electron into the first one's distortion.", "At a charge of +1, it has 6 O at 2.05 to 2.10 Å, where Li had 6 O at 2.04 to 2.18 Å. At a charge of 0 the defect has the localised electron. 70% of its orbital is on one Nb, with 6% on another Nb nearby. The first Nb's 6 bonds to O, of 1.92 to 2.11 Å, lengthen by between 0.00 and 0.07 Å.", "At a charge of 0 the defect can capture a hole from the valence-band top, which frees 4.12 eV. The atoms then move, by 1.0 amu^½ Å in mass-weighted distance, and give 0.89 eV to phonons, so the emission peaks at 3.23 eV. Of that relaxation, 0.34 eV is the correction for the cell's size, mostly for the ions' polarisation beyond it. The motion and its forces are only those within the cell. By the forces that set off that motion, the phonons' mean energy is 90 meV, and so the Huang–Rhys factor is 9.9. That makes the band 0.66 eV wide at half its height in the cold, and 0.69 eV at 300 K. The two states' parabolas cross 2.9 eV up, which is the classical barrier to capture without light. Any error in HSE06's gap passes into these energies. Stiff modes rule the phonons' mean energy, so the Huang–Rhys factor is a lower bound. The hole is taken from its band's edge, though by this method it first traps itself in this crystal, by 0.84 eV, which would lower the zero-phonon line by as much. In our tests in GaN, this method's emission peaks were 0.15 to 0.9 eV too low.", "At a charge of −1 the extra electrons spread widely from each of the search's usual starting structures that settled in PBEsol, whose conduction band lies too low. So four distorted starting structures were relaxed again at a k-point where that band lies 0.14 eV higher. None gave a settled structure with those electrons localised in the gap. A DX centre isn't ruled out.", "By this method an electron also traps itself in the perfect crystal, by 0.41 eV, so no more than the rest of its depth binds it to the defect.", "O₂ is taken as no richer than at 1000 K and 1 bar, and all else is at 0 K. With the Fermi level less than 3.68 eV above the valence-band top its energy is below zero, so it would form until it had pushed the Fermi level back."], "on_the_method": {"known_error": "Twenty donors' levels were 0.15 eV from measured ones on average, but the seven deeper than 0.1 eV were 0.4 off and the worst 1.4; formation energies were 0.5 eV off for Schottky and Frenkel pairs, nearly all in halides, and a like calculation of neutral oxygen vacancies was 0.8 eV off."}}, "run_times": {"this_property": ["Our DFT code, r²SCAN single point (76 atoms, 16 k-points): 25 s on 4 vCPUs (Intel Xeon 6975P-C).", "Our DFT code, HSE06 single point with band energies (76 atoms, 12 k-points, bands at 3 k-points): 5.0 min on 32 vCPUs (Intel Xeon).", "Our DFT code, r²SCAN single point with band energies (76 atoms, 30 k-points, bands at 4 k-points): 11 s on 16 vCPUs (AMD EPYC).", "Our DFT code, r²SCAN DFPT Γ-point phonons, permittivity and Born charges with their ground state (76 atoms, 16 k-points, further k-points of its own for the field's response): 13 s on one H100 GPU.", "pydefect, finite-size charge corrections, 19 runs: 2 to 13 s each on 4 vCPUs, summing to 79 s.", "Its runs, timed or not, include those on the perfect crystal, and any on an element, but not those behind its hull of competing phases."]}}